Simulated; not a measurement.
{"material": "amorphous Sc₀.₇Al₀.₃O₀.₉₁N₀.₃₉ on GaN", "family": "amorphous insulators on GaN and silicon carbide", "design": {"channel": "GaN", "host": "Sc", "guest": "Al", "share": 0.3, "nitrogen": 0.3}, "what": "one cell of amorphous Sc₀.₇Al₀.₃O₀.₉₁N₀.₃₉", "formula": "Al15Sc35N20O45", "method": "Quenched from the melt with the learned potential PET-MAD, which also gave the vibrations, and relaxed with its cell in r²SCAN (our DFT code). The gap with vibrations is from one snapshot, so its difference from the gap at rest is noisy. A gap is at Γ. It passes over one filled level for every 20 anions, and up to as many empty ones that are spread over fewer than ten atoms. The optical permittivity is from r²SCAN in VASP.", "check_against_measurements": {"summary": "Barriers for holes were compared with 18 photoemission values from three groups, mostly of simple oxides on GaN. A change of insulator within one group's values was 0.63 eV off, against 1.03 eV for predicting no change, but among the metal oxides alone it was hardly better than predicting no change. Barriers for electrons failed the same check (1.6 eV off, no better than no change), and oxynitrides, the interface's own dipole and the other properties are unchecked.", "properties": {"barrier for holes": {"bar": "missed, with an error in a change of 0.63 eV, where 0.5 was allowed and predicting no change gives 1.03", "least_change_taken_as_resolved": "0.65 eV"}}, "failed": {"barrier for electrons": "an error in a change of 1.63 eV, against a bar of 0.50 and 1.60 for predicting no change"}}, "known_limit": "Against 12 measured cases on GaN and SiC, ten of this method's conduction edges were within about 0.8 eV, as often high as low. MgO's was about 3 eV too low, and that of an oxide of Al and Ti 1.5 eV too high. So a change in the barrier for electrons between insulators was no better than predicting none.", "caveats": ["By our own rule, a cell is partly crystallised if its cations' strongest Bragg peak is over half a perfect crystal's. Glassy ones have 0.15 to 0.4 of it, and some lie between.", "The hybrid's gaps of these glasses can miss those of real films by about 2 eV either way. Silica's is 9.9 eV against a measured 8.9 (Afanas'ev and Stesmans, 2000), and MgO's barriers on GaN are 2.3 eV for holes and 0.1 for electrons, against a measured 1.2 and 2.8 (Supardan and colleagues, 2019)."], "quench_ps": 13.8, "partly_crystallised": false, "gap_ev": {"r2scan": 3.555, "hse06": 4.502, "dielectric_dependent_pbe0": 5.049, "dielectric_dependent_pbe0_with_vibrations": 4.874}, "cations": {"Al": {"anions_around": 4.267, "median_bond_angstrom": 1.839}, "Sc": {"anions_around": 5.629, "median_bond_angstrom": 2.146}}, "largest_force_left_ev_angstrom": 0.048, "structure_from_learned_potential": {"lattice_angstrom": [[11.305, 0.0, 0.0], [0.0, 11.305, 0.0], [0.0, 0.0, 11.305]], "sites_fractional": [["Sc", 0.2296, 0.3969, 0.1955], ["Al", 0.607, 0.1992, 0.97], ["Al", 0.7379, 0.3947, 0.0695], ["Al", 0.2272, 0.084, 0.6448], ["Sc", 0.8367, 0.7101, 0.881], ["O", 0.4156, 0.6874, 0.411], ["O", 0.648, 0.449, 0.7392], ["N", 0.3061, 0.3171, 0.7866], ["Sc", 0.605, 0.7906, 0.7407], ["Sc", 0.2081, 0.8576, 0.1722], ["O", 0.5095, 0.8464, 0.5868], ["N", 0.2462, 0.2466, 0.2856], ["Al", 0.6652, 0.6314, 0.1518], ["O", 0.5417, 0.1256, 0.2547], ["O", 0.4072, 0.4492, 0.246], ["O", 0.7921, 0.9512, 0.2428], ["O", 0.0951, 0.0844, 0.4061], ["O", 0.1121, 0.7597, 0.7906], ["O", 0.316, 0.0147, 0.2027], ["Al", 0.1724, 0.2213, 0.4277], ["O", 0.193, 0.5187, 0.3467], ["Sc", 0.09, 0.9212, 0.4667], ["Al", 0.7515, 0.3177, 0.5013], ["Al", 0.8251, 0.8598, 0.3665], ["Sc", 0.0579, 0.4714, 0.4627], ["Sc", 0.7241, 0.1236, 0.227], ["Sc", 0.917, 0.846, 0.1353], ["N", 0.0633, 0.9516, 0.1419], ["O", 0.6832, 0.0102, 0.5455], ["Al", 0.4702, 0.4332, 0.1052], ["O", 0.0871, 0.1591, 0.6734], ["Sc", 0.9257, 0.1491, 0.4764], ["Sc", 0.6007, 0.5162, 0.8905], ["O", 0.3321, 0.3753, 0.0409], ["O", 0.5357, 0.5838, 0.0702], ["N", 0.8912, 0.8745, 0.9506], ["N", 0.7573, 0.7757, 0.4856], ["Sc", 0.2583, 0.8533, 0.7581], ["N", 0.4599, 0.1236, 0.9609], ["Sc", 0.4753, 0.0263, 0.1139], ["O", 0.0429, 0.411, 0.0975], ["Sc", 0.0778, 0.9849, 0.9646], ["N", 0.8413, 0.2432, 0.6267], ["Sc", 0.6865, 0.138, 0.6783], ["Sc", 0.6782, 0.8903, 0.0079], ["N", 0.4383, 0.573, 0.8292], ["O", 0.9011, 0.5624, 0.7497], ["O", 0.0799, 0.7012, 0.1459], ["N", 0.2911, 0.1963, 0.5367], ["Sc", 0.9525, 0.557, 0.1303], ["Sc", 0.474, 0.0113, 0.8225], ["O", 0.7593, 0.7381, 0.083], ["O", 0.4253, 0.9844, 0.4332], ["O", 0.0326, 0.2982, 0.4377], ["O", 0.806, 0.2626, 0.1141], ["O", 0.6412, 0.6665, 0.3003], ["Sc", 0.3308, 0.8274, 0.4852], ["Sc", 0.1415, 0.3357, 0.7209], ["O", 0.8004, 0.79, 0.7108], ["O", 0.8634, 0.0216, 0.6926], ["N", 0.1886, 0.8174, 0.3585], ["O", 0.6974, 0.2198, 0.8396], ["O", 0.5114, 0.8588, 0.0597], ["N", 0.214, 0.9282, 0.5955], ["N", 0.7497, 0.4865, 0.5022], ["Sc", 0.1353, 0.6945, 0.9593], ["Sc", 0.8441, 0.6412, 0.5996], ["O", 0.288, 0.6259, 0.0089], ["Al", 0.4212, 0.5925, 0.6675], ["Sc", 0.7977, 0.5882, 0.3514], ["Sc", 0.3854, 0.1281, 0.339], ["N", 0.0112, 0.6467, 0.5196], ["O", 0.6096, 0.2904, 0.5687], ["O", 0.9067, 0.9531, 0.4713], ["Sc", 0.7957, 0.3633, 0.7753], ["O", 0.4334, 0.8328, 0.8195], ["O", 0.5761, 0.6364, 0.6238], ["Al", 0.8315, 0.9794, 0.8417], ["Sc", 0.4166, 0.2868, 0.6323], ["Sc", 0.3019, 0.4758, 0.893], ["Sc", 0.9879, 0.2432, 0.0133], ["O", 0.9686, 0.6149, 0.9621], ["N", 0.774, 0.5069, 0.1806], ["O", 0.798, 0.4566, 0.9359], ["Sc", 0.2985, 0.1985, 0.9256], ["O", 0.9956, 0.1991, 0.1973], ["N", 0.1448, 0.1516, 0.0106], ["N", 0.9802, 0.326, 0.8295], ["O", 0.6634, 0.0701, 0.0613], ["O", 0.9328, 0.0991, 0.8881], ["O", 0.9077, 0.7466, 0.2942], ["N", 0.6623, 0.9574, 0.8297], ["Sc", 0.9074, 0.3281, 0.2625], ["Al", 0.8015, 0.9064, 0.5903], ["Al", 0.604, 0.4688, 0.5898], ["Sc", 0.4346, 0.7129, 0.9634], ["N", 0.4378, 0.4629, 0.5637], ["O", 0.6531, 0.6954, 0.8829], ["O", 0.135, 0.5198, 0.8329], ["O", 0.2853, 0.0442, 0.7918], ["N", 0.7992, 0.2278, 0.372], ["N", 0.5872, 0.356, 0.0246], ["O", 0.2155, 0.8578, 0.9767], ["Al", 0.9481, 0.1728, 0.7448], ["Al", 0.9793, 0.4869, 0.867], ["O", 0.501, 0.0991, 0.6641], ["O", 0.9629, 0.5088, 0.3105], ["Al", 0.528, 0.9945, 0.5471], ["Sc", 0.5842, 0.7229, 0.4627], ["Sc", 0.3673, 0.522, 0.4019], ["Sc", 0.144, 0.1134, 0.1934], ["Sc", 0.0795, 0.6797, 0.3346], ["Sc", 0.1247, 0.6285, 0.6683], ["O", 0.1574, 0.4621, 0.6035], ["O", 0.2983, 0.6932, 0.6388]]}, "structure_after_r2scan": {"lattice_angstrom": [[11.258, -0.071, 0.021], [-0.071, 11.223, -0.111], [0.021, -0.111, 11.378]], "sites_fractional": [["Sc", 0.2282, 0.3858, 0.2037], ["Al", 0.6105, 0.1896, 0.9654], ["Al", 0.7415, 0.3843, 0.0643], ["Al", 0.2215, 0.0772, 0.6485], ["Sc", 0.8347, 0.717, 0.8768], ["O", 0.416, 0.6788, 0.415], ["O", 0.6475, 0.4411, 0.7377], ["N", 0.3011, 0.3164, 0.7868], ["Sc", 0.5997, 0.7871, 0.7455], ["Sc", 0.2009, 0.8667, 0.1707], ["O", 0.5053, 0.8433, 0.5925], ["N", 0.2636, 0.2449, 0.3004], ["Al", 0.6657, 0.6179, 0.1571], ["O", 0.545, 0.1199, 0.2537], ["O", 0.4124, 0.4429, 0.2472], ["O", 0.7884, 0.95, 0.2511], ["O", 0.0937, 0.0862, 0.3943], ["O", 0.109, 0.7677, 0.7908], ["O", 0.3138, 0.0188, 0.2013], ["Al", 0.1781, 0.2184, 0.4342], ["O", 0.1952, 0.5165, 0.3419], ["Sc", 0.09, 0.9213, 0.4614], ["Al", 0.7544, 0.3169, 0.4963], ["Al", 0.8242, 0.8621, 0.374], ["Sc", 0.0614, 0.4732, 0.4591], ["Sc", 0.7227, 0.1185, 0.2266], ["Sc", 0.913, 0.8522, 0.1405], ["N", 0.0548, 0.9671, 0.1467], ["O", 0.6817, 0.0058, 0.5492], ["Al", 0.4715, 0.4232, 0.1061], ["O", 0.0772, 0.1435, 0.6686], ["Sc", 0.9315, 0.1516, 0.479], ["Sc", 0.6027, 0.5085, 0.8918], ["O", 0.3295, 0.3723, 0.042], ["O", 0.5384, 0.5737, 0.0708], ["N", 0.8713, 0.8846, 0.9583], ["N", 0.7583, 0.7725, 0.4888], ["Sc", 0.2585, 0.8495, 0.7529], ["N", 0.4592, 0.1192, 0.9598], ["Sc", 0.4748, 0.023, 0.1106], ["O", 0.0173, 0.4404, 0.0341], ["Sc", 0.0713, 0.9909, 0.9663], ["N", 0.8414, 0.2458, 0.6222], ["Sc", 0.6858, 0.1459, 0.6737], ["Sc", 0.6759, 0.8791, 0.0069], ["N", 0.4394, 0.5665, 0.8303], ["O", 0.9043, 0.5528, 0.7479], ["O", 0.0706, 0.711, 0.1415], ["N", 0.2829, 0.1965, 0.5524], ["Sc", 0.9303, 0.5754, 0.1139], ["Sc", 0.4708, 0.0074, 0.8205], ["O", 0.7712, 0.7169, 0.0895], ["O", 0.4282, 0.9781, 0.4347], ["O", 0.045, 0.2976, 0.4637], ["O", 0.8242, 0.2566, 0.1084], ["O", 0.6438, 0.6602, 0.3037], ["Sc", 0.3305, 0.8222, 0.4822], ["Sc", 0.1441, 0.3266, 0.6997], ["O", 0.7974, 0.7886, 0.7122], ["O", 0.8509, 0.0259, 0.7031], ["N", 0.1902, 0.8169, 0.3536], ["O", 0.7057, 0.2108, 0.8394], ["O", 0.5103, 0.8523, 0.0687], ["N", 0.2123, 0.9229, 0.5907], ["N", 0.7518, 0.4865, 0.5031], ["Sc", 0.1363, 0.6992, 0.9584], ["Sc", 0.8433, 0.6385, 0.6019], ["O", 0.2884, 0.63, 0.011], ["Al", 0.4181, 0.587, 0.6695], ["Sc", 0.8026, 0.5925, 0.356], ["Sc", 0.391, 0.1199, 0.3387], ["N", 0.0074, 0.6445, 0.5173], ["O", 0.611, 0.2878, 0.5609], ["O", 0.9071, 0.9554, 0.4801], ["Sc", 0.8109, 0.3797, 0.7637], ["O", 0.4288, 0.8274, 0.8256], ["O", 0.5764, 0.6321, 0.6262], ["Al", 0.8171, 0.996, 0.8536], ["Sc", 0.4169, 0.2828, 0.6378], ["Sc", 0.2973, 0.4754, 0.8955], ["Sc", 0.9948, 0.2568, 0.0014], ["O", 0.966, 0.635, 0.9506], ["N", 0.7719, 0.4914, 0.1857], ["O", 0.7911, 0.46, 0.9349], ["Sc", 0.2986, 0.1986, 0.9244], ["O", 0.0542, 0.2825, 0.1933], ["N", 0.1459, 0.1542, 0.0111], ["N", 0.987, 0.3259, 0.8182], ["O", 0.665, 0.0651, 0.0605], ["O", 0.9336, 0.1056, 0.8911], ["O", 0.9102, 0.7526, 0.2996], ["N", 0.6517, 0.9522, 0.8356], ["Sc", 0.9003, 0.342, 0.2537], ["Al", 0.7999, 0.9066, 0.5973], ["Al", 0.6041, 0.4642, 0.5896], ["Sc", 0.4393, 0.7078, 0.9668], ["N", 0.4378, 0.4565, 0.5652], ["O", 0.6489, 0.6992, 0.8909], ["O", 0.1394, 0.533, 0.8326], ["O", 0.2808, 0.0404, 0.7914], ["N", 0.8094, 0.2279, 0.3663], ["N", 0.5894, 0.3438, 0.0264], ["O", 0.2062, 0.8655, 0.9848], ["Al", 0.9431, 0.1713, 0.7445], ["Al", 0.9917, 0.4871, 0.8794], ["O", 0.4992, 0.1001, 0.665], ["O", 0.9663, 0.5134, 0.2997], ["Al", 0.5267, 0.9906, 0.5511], ["Sc", 0.5839, 0.7181, 0.4675], ["Sc", 0.3684, 0.5116, 0.403], ["Sc", 0.1452, 0.1261, 0.1957], ["Sc", 0.0806, 0.6764, 0.3242], ["Sc", 0.1196, 0.6291, 0.6697], ["O", 0.1631, 0.4685, 0.5994], ["O", 0.2976, 0.6903, 0.6431]]}, "run_times": ["r²SCAN and HSE06 on the channel's crystal in our DFT code (4 atoms): 11 s on 16 vCPUs (Intel Xeon).", "melt, quench and vibrations of the glass with PET-MAD, 6 runs (115 atoms): 3,488 to 3,741 s each on 4 vCPUs (AMD EPYC).", "r²SCAN relaxation of the glass in our DFT code, 6 runs (115 atoms): 104 to 946 s each on 16 vCPUs (AMD EPYC, Intel Xeon).", "levels of the glass in our DFT code, once with HSE06 and twice with dielectric-dependent PBE0, 6 runs (115 atoms): 232 to 732 s each on 16 vCPUs (AMD EPYC, Intel Xeon).", "melt and quench of the insulator on the channel with PET-MAD, 10 runs (298 atoms): 1,463 to 2,697 s each on 16 vCPUs (AMD EPYC).", "r²SCAN relaxation of the stack in our DFT code, 10 runs (388 atoms): 318 to 894 s each on 16 vCPUs (AMD EPYC, Intel Xeon)."]}